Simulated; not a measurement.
{"formula": "Ge5Se4S", "space_group": "C2/m", "property": "electronic permittivity and Born charges", "method": {"name": "HSE06 perturbation theory, with the ions held, on the structure from r²SCAN", "program": "dft", "known_error": "In our tests of HSE06 on 19 crystals without moments, the electronic permittivity was typically 2% from the measured one, and at worst 35% too low."}, "notes": ["HSE06, or a U, can also open a gap in a crystal that is really a metal, and an insulator's response then doesn't apply to it.", "The structure's stability wasn't tested in HSE06."], "caution": "Some of these results are doubtful; see the notes after them.", "values": {"electronic_permittivity": null, "refractive_index": null, "principal_refractive_indices": null, "birefringence": null, "reflectance_below_the_gap": null, "electronic_polarisability_Å3_per_formula_unit": null, "electronic_permittivity_tensor": null, "born_charges_e": null}, "structure": {"cell": {"a": 13.07, "b": 3.947, "c": 9.663, "beta": 119.5}, "sites": [["Ge", "2a", 0, 0, 0], ["Ge", "4i", 0.1965, 0, 0.7944], ["Ge", "4i", 0.4025, 0, 0.5953], ["Se", "4i", 0.1983, 0, 0.3027], ["Se", "4i", 0.3979, 0, 0.0983], ["S", "2c", 0, 0, 0.5]], "relaxed_in": "r²SCAN", "starting_structure": "a calculated one from the Alexandria database"}, "ground_state": {"method": "r²SCAN", "program": "dft", "energy_above_hull_meV_per_atom": 120, "magnetic_order": "none"}, "notes_on_the_results": {"notes": ["The numbers that follow are only as calculated, and are too unsure to count as results. The response to a field didn't converge with the k-points of our usual mesh, and no finer one was run. In HSE06 the least direct gap is under our limit of 0.3 eV, below which the response to a field may not be converged.", "Electronic permittivity ε∞, with the ions held: 28.88 along b, and from 30.56 to 32.55 in the plane of a and c, with a mean of 30.66. Well below the gap and above the vibrations, the mean gives a refractive index of 5.537, and the birefringence is 0.332.", "Born charges in e, as means over directions: Ge1 +6.71 (principal values +5.98, +6.89 and +7.25), Ge2 +6.51 (principal values +5.95, +6.50 and +7.09), Ge3 +6.52, Se1 −6.50, Se2 −6.52 (principal values −7.26, −6.45 and −5.85), S −6.72 (principal values −7.29, −6.79 and −6.10).", "The crystal has no gap in r²SCAN, and a separate run found one of 0.15 eV in HSE06.", "Where the gap without exact exchange is narrow or closed, as it is here, HSE06's electronic permittivity can be far off.", "The remaining notes are on the crystal's structure and ground state.", "The ground state's bands, in r²SCAN, touch or overlap only slightly, and that functional can close a real gap."]}, "run_times": {"this_property": ["HSE06 single point (10 atoms, 48 k-points): 25 s on 16 vCPUs (AMD EPYC).", "HSE06 DFPT permittivity and Born charges with their ground state (10 atoms, 48 k-points): 23 min on 32 vCPUs (AMD EPYC).", "Together these used 13 vCPU-hours."]}}